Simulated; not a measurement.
{"formula": "YCr(BO3)2", "space_group": "R-3", "property": "effective masses", "method": {"name": "r²SCAN+U without spin–orbit coupling or phonons, as the bare bands' conductivity masses, averaged over each edge's carriers at 300 K", "program": "The DFT code and BoltzTraP2 26.3.1", "known_error": "We have no test on magnets, whose masses depend strongly on the functional and the U."}, "notes": ["A carrier's mass is the harmonic mean over directions.", "The distance to the next band is the least at one k-point, among the states within 0.1 eV of the edge.", "A density-of-states mass is that of one band with both spins which would hold as many carriers.", "The moments are held in their order, which a real crystal may have lost at 300 K. Another order, even of nearly the same energy, can halve or double a heavy mass.", "These masses can depend strongly on the U, and with the same U two codes differed by a quarter in one of our tests. Real carriers in such a crystal may hop as small polarons, which are left out.", "Coordinates of k are in the reciprocal axes of the conventional cell.", "The remaining notes are on the crystal's structure and ground state.", "In our tests on oxides, the gap in r²SCAN with a U missed measured ones by 0.5 eV on average, and was about as often too wide as too narrow.", "r²SCAN+U can choose the wrong magnetic order, or give one to a crystal that really has none."], "caution": "The crystal's structure or ground state is in some doubt; see the notes after the results.", "structure": {"cell": {"a": 4.768, "c": 15.529}, "sites": [["Y", "3a", 0, 0, 0], ["Cr", "3b", 0, 0, 0.5], ["B", "6c", 0, 0, 0.2396], ["O", "18f", 0.03, 0.3022, 0.2428]], "relaxed_in": "r²SCAN+U (U = 1 eV on Cr)", "starting_structure": "a calculated one from the Materials Project"}, "values": {"electron_mass_mₑ": 2.0, "electron_masses_by_direction_mₑ": {"in the ab plane": 1.9, "along c": 2.1}, "electron_density_of_states_mass_mₑ": 3.6, "effective_density_of_conduction_states_at_300_K_per_cm3": 1.7e+20, "conduction_bottom_at": "zone-boundary point k = (0, 0.5, 1)", "distance_to_the_next_conduction_band_of_its_spin_eV": 0.37, "distance_to_the_conduction_bottom_of_the_other_spin_eV": 0.9, "hole_mass_mₑ": 2.8, "hole_masses_by_direction_mₑ": {"in the ab plane": 3.4, "along c": 2.1}, "hole_density_of_states_mass_mₑ": 4.4, "effective_density_of_valence_states_at_300_K_per_cm3": 2.3e+20, "valence_top_at": "zone-boundary point k = (0.5, 0, 0.5)", "distance_to_the_next_valence_band_of_its_spin_eV": 0.22, "distance_to_the_valence_top_of_the_other_spin_eV": 1.01}, "ground_state": {"method": "r²SCAN+U", "program": "dft", "energy_above_hull_meV_per_atom": 14, "magnetic_order": "ferromagnetic", "kind_of_order_is_decided_in_this_method": false}, "notes_on_the_results": {"notes": ["The remaining notes are on the crystal's structure and ground state.", "The magnetic order is undecided, since the lowest states are too close to rank with confidence.", "The gap depends on the order: in r²SCAN+U and on the same k-points, another state, with opposed spins and no net moment, has a gap that is 0.28 eV wider."]}, "run_times": {"this_property": ["r²SCAN+U single point with band energies, 5 runs (10 atoms, 8×8×8 k-mesh, spin-polarised): from 10 s (bands at 114 k-points) to 15 s (bands at 264 k-points) on 16 vCPUs (AMD EPYC), summing to 68 s.", "BoltzTraP2, band interpolation and Boltzmann transport (10 atoms, 5 bands, 626 irreducible k-points): 12 s on 4 vCPUs (Intel Xeon).", "Together these used 19 vCPU-minutes."]}}